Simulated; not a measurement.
{"series": "A molecule breaks one of a surface atom's bonds (the etchant: X₂; the proton's relay: none; the surface: Si(100)-(2×1), with one X on each dimer atom; the site: 1; the bond: to *Si (a back bond); the atom's end groups: X; the atom's bonds to the solid: 3; the strain, in %: 2)", "what_changes": "the halogen X", "about": "These values are gathered from the members' own records, and the series may have further members that aren't given here. A pair of members is compared in the methods that have both. The methods disagree on it if two put it in opposite orders, each by more than any stated margin, and it's otherwise too close to tell if one is within that margin. Signs are counted likewise. A percentage is null where the mean size is within the margin. Agreement between methods doesn't show that they're right.", "quantities": [{"quantity": "the reaction energy, in eV", "methods_and_checks": ["Plane-wave PAW DFT on slabs in VASP 6.6.1, with no zero-point terms. A learned potential proposed the structures, r²SCAN+rVV10 converged them, and any other method is a single point on those. Where 17 saddles from the same search were set against experiments, mostly for small molecules on silicon and metals, r²SCAN+rVV10's energy from the gas was off by 0.38 eV on average (70% of their mean size), and too low in 16. Against seven measured activation energies of eliminations from silanes, halodisilanes and germanes in the gas, r²SCAN+rVV10 with zero-point terms was off by 0.18 eV on average (8%), and missed our mark on the changes between like reactions (0.28 eV off, or about 100% of their mean size). On those molecules ωB97M-V (7%) and CCSD(T) (5%) met our marks. The highest step of one atom's removal didn't predict the measured activation energies of eight whole etches of Si and SiO₂, and missed our mark. Three of those, all by halogens or their atoms, had a stage for which no path to a stable product was found, and the other five were off by 0.8 eV on average (about 80%). These checks, and any counts of repeated searches, are from calculations in our DFT code, another code. The quickest 26 of 28 steps that were searched afresh in both codes had the same sort of outcome, though in one a search found only a part of the path. Their r²SCAN+rVV10 barriers and other energies differed by a mean 0.018 eV (under 2%), and by at most 0.05 eV but for two reaction energies (0.13 and 0.28 eV), whose searches probably found different products. The other 2 weren't compared. RPBE has no dispersion term, so can put a state that dispersion binds, as it does a large adsorbed molecule, far too high. The methods' agreement is therefore also counted without it."], "members": [{"member": "F", "note": "Its own record lists a doubt. A search for the etchant's first reaction there has a record of its own.", "r²SCAN+rVV10": -7.36, "HSE06-D3(BJ)": -7.04, "rev-vdW-DF2": -6.9, "RPBE": -6.25}, {"member": "Cl", "note": "Its own record lists a doubt. A search for the etchant's first reaction there has a record of its own.", "r²SCAN+rVV10": -1.79, "HSE06-D3(BJ)": -1.66, "rev-vdW-DF2": -1.68, "RPBE": -0.3}], "agreement": {"margin": 0.03, "all methods but RPBE": {"on_each_member's_sign": {"agree": 2, "disagree": 0}, "on_each_pair's_order": {"agree": 1, "disagree": 0}}, "all methods": {"on_each_member's_sign": {"agree": 2, "disagree": 0}, "on_each_pair's_order": {"agree": 1, "disagree": 0}}, "HSE06-D3(BJ) against r²SCAN+rVV10": {"on_each_member's_sign": {"agree": 2, "disagree": 0}, "on_each_pair's_order": {"agree": 1, "disagree": 0}, "mean_difference": 0.225, "mean_absolute_difference_as_percent_of_the_mean_size": 4.9, "mean_absolute_difference_in_changes_between_members_as_percent_of_their_mean_size": 3.4}, "rev-vdW-DF2 against r²SCAN+rVV10": {"on_each_member's_sign": {"agree": 2, "disagree": 0}, "on_each_pair's_order": {"agree": 1, "disagree": 0}, "mean_difference": 0.285, "mean_absolute_difference_as_percent_of_the_mean_size": 6.2, "mean_absolute_difference_in_changes_between_members_as_percent_of_their_mean_size": 6.3}, "RPBE against r²SCAN+rVV10": {"on_each_member's_sign": {"agree": 2, "disagree": 0}, "on_each_pair's_order": {"agree": 1, "disagree": 0}, "mean_difference": 1.3, "mean_absolute_difference_as_percent_of_the_mean_size": 28.4, "mean_absolute_difference_in_changes_between_members_as_percent_of_their_mean_size": 6.8}}}]}